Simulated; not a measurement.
{"formula": "YH2Cl", "space_group": "R-3m", "property": "relaxed structure and formation energy", "method": {"name": "r²SCAN+rVV10", "program": "dft", "known_error": "On layered crystals in our tests, it missed measured formation enthalpies by 0.08 eV per atom and volumes by 1.9% on average. Its competing phases and elements may have used any of our builds. Put on one zero, their energies agreed within 0.13 meV per atom in nine of ten, but about one magnetic run in fifty ended in another state."}, "notes": ["A learned potential took the relaxation's first steps, and DFT finished it. No distortion of lower symmetry was looked for, except any that an order of spins or orbitals brings, so the crystal may be unstable against one.", "The hull is built from a list of measured and predicted phases of these elements, in the same method. Most of those were relaxed by a learned potential and then loosely by DFT, which in a few left the potential's cell as it was.", "In our tests the cohesive energies of 22 transition metals missed by 0.4 eV per atom on average, and a compound carries its elements' errors in proportion.", "The formation energy leaves out zero-point energy, which matters with so much hydrogen.", "A label such as H1 counts that element's sites, in the structure's order.", "The formation energy is relative to hcp Y (ferromagnetic in r²SCAN+rVV10, unlike the real metal; the moments lower that metal by about 40 meV per Y atom), H₂ molecules and Cl₂ molecules.", "Our list of phases has no other structure of this formula, so none was compared.", "The gap in r²SCAN+rVV10 is typically 20 to 30% too narrow, by our tests."], "structure": {"cell": {"a": 3.69, "c": 29.232}, "sites": [["Y", "6c", 0, 0, 0.1115], ["H", "6c", 0, 0, 0.1871], ["H", "6c", 0, 0, 0.4524], ["Cl", "6c", 0, 0, 0.2823]], "relaxed_in": "r²SCAN+rVV10", "before_relaxation": {"source": "a calculated one, made by putting other elements into a structure from the Materials Project or the Crystallography Open Database and relaxing it with the learned potential PET-OMat", "space_group": "R-3m", "cell": {"a": 3.717, "c": 30.353}, "sites": [["Y", "6c", 0, 0, 0.1136], ["H", "6c", 0, 0, 0.1863], ["H", "6c", 0, 0, 0.4546], ["Cl", "6c", 0, 0, 0.2778]]}}, "values": {"formation_energy_eV_per_atom": -1.445, "energy_above_hull_meV_per_atom": 0, "cohesive_energy_eV_per_atom": 4.03, "band_gap_eV": 2.02, "gap_is_direct": false, "least_direct_gap_eV": 2.2, "density_g_per_cm3": 3.65, "volume_Å3_per_atom": 14.37, "magnetic_order": "none", "dimensions_of_bonding": 2, "is_polar": false, "nearest_neighbours_Å": {"Y–H": 2.14, "Y–Cl": 2.77}, "neighbours": {"Y": "7 H (3 at 2.14, 1 at 2.21 and 3 at 2.36 Å) and 3 Cl at 2.77 Å", "H1": "4 Y (1 at 2.21 and 3 at 2.36 Å)", "H2": "3 Y at 2.14 Å", "Cl": "3 Y at 2.77 Å"}, "shortest_distances_of_other_pairs_Å": {"Y–Y": 3.69}, "lowest_mixture_of_other_formulas": [{"formula": "YH3", "space_group": "P6_3cm", "share_of_atoms": 0.5, "formation_energy_eV_per_atom": -0.739, "structure_is_from": "the Materials Project"}, {"formula": "YHCl2", "space_group": "P6_3/mmc", "share_of_atoms": 0.5, "formation_energy_eV_per_atom": -2.114, "structure_is_from": "OQMD"}], "energy_above_that_mixture_meV_per_atom": -19}, "notes_on_the_results": {"notes": ["Through its 7 H and 3 Cl, Y shares faces with 6 Y, and edges with 3 Y.", "The strongest bonds, judged by their lengths, form layers, and the shortest contact between those is Cl–Cl at 3.67 Å.", "The relaxed crystal is itself among the listed phases, one from OQMD.", "No moments survive from a start with parallel spins.", "The band gap is indirect, from the zone-boundary point k = (0, 0, 1.5) to a point near k = (0.1, 0.1, 0). The least direct gap lies at the zone-boundary point k = (0, 0, 1.5). Here k is in the reciprocal axes of the conventional cell."]}, "run_times": {"relaxation_and_ground_state": ["r²SCAN+rVV10 single point (8 atoms, 100 k-points, spin-polarised): 8 s on 4 vCPUs (AMD EPYC).", "r²SCAN+rVV10 relaxation (8 atoms, 100 k-points, 7 steps): 9 s on 4 vCPUs (AMD EPYC).", "r²SCAN+rVV10 relaxation (8 atoms, 432 k-points, 2 steps): 5 s on 16 vCPUs (AMD EPYC).", "r²SCAN+rVV10 single point with band energies, 2 runs (8 atoms, 100 k-points): 5 s (bands at 82 k-points) and 6 s (bands at 17 k-points) on 4 vCPUs (AMD EPYC).", "Together these used 3.2 vCPU-minutes."]}}